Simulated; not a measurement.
{"formula": "Na3Nd(BO3)2", "space_group": "P2_1/c", "property": "electronic permittivity and Born charges", "method": {"name": "HSE06 perturbation theory, with the ions held, on the structure from r²SCAN", "program": "our DFT code", "known_error": "In our tests of HSE06 on 19 crystals without moments, the electronic permittivity was typically 2% from the measured one, and at worst 35% too low, but no tested crystal had 4f in the core."}, "notes": ["The indices and the reflectance, at normal incidence, hold well below the gap and above the vibrations, and the polarisability is by Clausius and Mossotti's relation. A single permittivity is a mean over directions, and the single index and the reflectance follow from the mean electronic permittivity. The principal indices are listed lowest first, and the birefringence is their spread.", "Tensors have x along a and y in the plane of a and b, and a Born tensor is that of the atom at its site's listed position, with a row for each direction of the field. An element's sites are numbered in the structure's order.", "The structure's stability wasn't tested in HSE06.", "The remaining notes are on the crystal's structure and ground state.", "Nd is calculated as trivalent, with its 4f electrons held in the core, so their moment and levels are left out. Its PAW file is pslibrary's, regenerated with an added f projector that was set by agreement with VASP.", "The gap in r²SCAN is usually too narrow, but the 4f levels that are left out, above all Pr's and Tb's, can really lie inside a wide gap, and make the real one narrower still."], "structure": {"cell": {"a": 6.624, "b": 8.756, "c": 12.047, "beta": 122.68}, "sites": [["Na", "4e", 0.0799, 0.1843, 0.1051], ["Na", "4e", 0.0811, 0.06, 0.3894], ["Na", "4e", 0.3236, 0.7323, 0.8427], ["Nd", "4e", 0.4868, 0.6157, 0.6442], ["B", "4e", 0.0826, 0.1012, 0.8618], ["B", "4e", 0.3651, 0.5672, 0.1237], ["O", "4e", 0.1129, 0.6028, 0.6286], ["O", "4e", 0.1229, 0.2169, 0.7982], ["O", "4e", 0.2468, 0.5197, 0.4118], ["O", "4e", 0.2895, 0.081, 0.6158], ["O", "4e", 0.3123, 0.6513, 0.015], ["O", "4e", 0.4913, 0.6358, 0.2477]], "relaxed_in": "r²SCAN", "starting_structure": "a measured one from the Crystallography Open Database"}, "values": {"electronic_permittivity": 2.65, "refractive_index": 1.63, "principal_refractive_indices": [1.602, 1.635, 1.645], "birefringence": 0.043, "reflectance_below_the_gap": 0.057, "electronic_polarisability_Å3_per_formula_unit": 12.5, "electronic_permittivity_tensor": [[2.7, 0, -0.03], [0, 2.67, 0], [-0.03, 0, 2.57]], "born_charges_e": [{"site": "Na1", "mean": 1.1, "tensor": [[1.04, 0.04, 0.04], [0.02, 1.15, 0.09], [0.12, 0.05, 1.13]]}, {"site": "Na2", "mean": 1.11, "tensor": [[1.08, 0.04, 0.03], [0, 1.09, -0.07], [0.05, -0.02, 1.16]]}, {"site": "Na3", "mean": 1.08, "tensor": [[1.07, -0.02, -0.04], [-0.03, 1.05, 0.06], [-0.09, 0.03, 1.12]]}, {"site": "Nd", "mean": 3.73, "tensor": [[4.07, -0.17, 0], [-0.18, 3.65, -0.19], [-0.11, -0.1, 3.46]]}, {"site": "B1", "mean": 1.94, "tensor": [[3.14, -0.02, -0.26], [-0.15, 1.81, -0.8], [0.03, -0.95, 0.88]]}, {"site": "B2", "mean": 1.71, "tensor": [[0.63, 0.6, -0.22], [0.69, 2.4, -0.22], [-0.28, -0.22, 2.1]]}, {"site": "O1", "mean": -1.9, "tensor": [[-3.42, -0.05, 0.08], [-0.09, -1.18, -0.07], [-0.09, -0.09, -1.08]]}, {"site": "O2", "mean": -1.73, "tensor": [[-2.21, -0.23, 0.18], [-0.13, -1.69, 0.43], [0.11, 0.5, -1.3]]}, {"site": "O3", "mean": -1.87, "tensor": [[-2.06, -0.2, -0.08], [-0.17, -1.79, -0.61], [-0.1, -0.67, -1.77]]}, {"site": "O4", "mean": -1.69, "tensor": [[-1.16, 0.34, -0.01], [0.39, -2.18, -0.1], [0.01, -0.16, -1.74]]}, {"site": "O5", "mean": -1.73, "tensor": [[-1.11, -0.25, 0.2], [-0.34, -2.06, 0.22], [0.21, 0.22, -2.03]]}, {"site": "O6", "mean": -1.76, "tensor": [[-1.07, -0.24, 0.08], [-0.36, -2.26, 0.16], [0.14, 0.13, -1.95]]}]}, "ground_state": {"method": "r²SCAN", "program": "our DFT code", "energy_above_hull_meV_per_atom": 0, "magnetic_order_without_4f_moments": "none"}, "run_times": {"this_property": ["Our DFT code, HSE06 single point (48 atoms, 6 k-points): 2.6 min on 16 vCPUs (Intel Xeon).", "Our DFT code, HSE06 DFPT permittivity and Born charges with their ground state (48 atoms, 6 k-points): 6.8 min on 32 vCPUs (Intel Xeon).", "Together these used 4.3 vCPU-hours."]}}